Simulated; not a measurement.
{"material": "amorphous La₅₀Nb₁₉Hf₁₇Bi₁₄ oxide", "nominal_atomic_percent": {"Bi": 5.05, "Hf": 6.13, "La": 18.02, "Nb": 6.85, "O": 63.96}, "how_its_cells_were_made": "The learned potential PET-MAD-S 1.6 cooled 6 melts of about 100 atoms (starting temperature 3200 to 4000 K) at 70 to 250 K/ps, with its pressure corrected to DFT's, to 45% of their starting temperature, and then to 300 K in a few ps. VASP, in r²SCAN+rVV10 without spin, then relaxed each glass's atoms and volume at 0 K. Springs kept the hot anions from pairing. So fast a quench leaves more disorder than a real glass has, and the composition may really crystallise or unmix.", "cell": "Number 5 of 6. One cell's values scatter about the glass's.", "atoms_in_the_cell": {"Bi": 5, "Hf": 6, "La": 18, "Nb": 7, "O": 64}, "structure": {"method": "A learned potential's quench, last relaxed in r²SCAN+rVV10 by our DFT code.", "cubic_cell_side_angstrom": 11.387, "positions_angstrom": {"Bi": [[9.71, 11.28, 2.08], [2.25, 4.94, 4.95], [1.04, 7.44, 2.96], [7.58, 2.63, 2.37], [8.46, 8.28, 10.58]], "Hf": [[4.53, 5.01, 7.98], [6.73, 10.88, 0.24], [2.55, 10.18, 3.94], [10.98, 5.73, 0.18], [0.67, 1.79, 4.69], [11.21, 3.37, 2.07]], "La": [[3.46, 2.61, 2.09], [7.57, 7.29, 7.07], [8.62, 7.19, 2.67], [5.11, 2.16, 5.87], [4.73, 1.96, 9.75], [0.54, 9.12, 11.38], [2.42, 10.79, 7.49], [4.47, 8.62, 9.68], [4.94, 7.38, 2.08], [10.65, 9.66, 4.95], [8.91, 1.73, 6.22], [9.96, 5.1, 5.19], [6.68, 5.18, 11.16], [1.35, 3.37, 8.13], [4.27, 7.95, 5.93], [8.96, 2.05, 10.4], [1.01, 7.09, 7.94], [6.93, 10.88, 8.07]], "Nb": [[7.22, 9.77, 4.68], [10.3, 10.08, 8.29], [9.44, 5.11, 8.85], [6.34, 4.93, 4.38], [2.93, 5.41, 11.36], [1.13, 0.89, 10.46], [3.66, 10.74, 1.04]], "O": [[7.6, 0.52, 1.81], [3.75, 10.27, 5.47], [5.3, 6.96, 7.99], [11.28, 5.41, 9.42], [0.25, 9.26, 7.05], [3.22, 5.55, 1.84], [2.85, 8.54, 7.96], [0.71, 5.1, 6.41], [9.6, 10.89, 6.63], [11.36, 0.01, 0.3], [6.69, 1.7, 7.38], [0.57, 9.52, 2.78], [7.76, 6.18, 4.85], [4.46, 6.57, 11.14], [3.17, 5.88, 6.59], [3.18, 9.14, 2.2], [8.69, 10.12, 0.3], [10.32, 7.53, 0.88], [10.86, 8.47, 9.47], [8.58, 8.64, 5.43], [5.99, 8.82, 3.65], [8.67, 9.68, 3.25], [3.67, 3.64, 11.36], [6.29, 9.21, 6.37], [2.73, 9.95, 10.95], [5.18, 9.58, 0.7], [2.81, 5.28, 9.25], [6.9, 0.78, 10.16], [4.92, 6.21, 4.25], [3.79, 3.1, 7.66], [9.71, 2.25, 1.38], [9.28, 4.76, 10.83], [9.22, 3.4, 8.25], [1.29, 11.28, 5.08], [1.43, 6.78, 11.24], [8.66, 9.05, 8.3], [2.36, 1.35, 8.98], [2.58, 2.83, 5.06], [7.82, 6.07, 9.15], [1.25, 2.07, 2.63], [9.76, 6.19, 7.31], [3.37, 0.25, 2.78], [5.67, 4.52, 6.21], [11.38, 2.25, 6.51], [6.67, 9.42, 10.02], [4.59, 10.9, 8.58], [7.1, 0.21, 5.05], [10.71, 7.2, 4.16], [7.05, 3.03, 0.39], [2.6, 1.05, 0.32], [0.97, 4.32, 0.71], [11.37, 3.72, 4.05], [7.17, 7.39, 0.83], [9.41, 0.23, 9.04], [5.64, 4.14, 9.39], [5.44, 3.2, 3.68], [10.17, 5.15, 2.04], [0.12, 2.39, 10.1], [8.03, 3.57, 4.87], [0.62, 10.82, 9.21], [2.14, 8.19, 4.63], [5.04, 0.71, 0.7], [6.81, 5.29, 2.49], [10.24, 1.0, 4.18]]}}, "density": {"method": "The volume that VASP's r²SCAN+rVV10 gave after the learned potential's quench.", "known_error": "It was 4% from the measured density (root mean square) in 45 oxide glasses and dense films.", "g_per_cm3": 7.07}, "thermal_conductivity": {"method": "Calculated by the harmonic theory of Allen and Feldman, in r²SCAN+rVV10 without spin, by our plane-wave PAW DFT code. That relaxed the cell's atoms again at its volume, to 0.003 eV/Å, and found its force constants by perturbation theory, at 500 eV and Γ. They were interpolated to 4×4×4 wavevectors, with the long-ranged forces of the Born charges. A mode's diffusivity sums its couplings to the others by the heat flux, and we gave that sum's delta function a Gaussian's standard deviation of 0.9 meV, which is four spacings of the lower half of the modes. The modes have Bose–Einstein statistics, and the structure is frozen at every temperature. Anharmonicity, the long free paths of sound waves, any electrons' heat and a film's interfaces are left out.", "known_error": "It usually reads low, and it failed its check on films. For about 55 bulk oxide glasses at room temperature, it gave a median 0.8 of the measured value, and 0.65 to 1.1 for eight in ten. About a quarter of those were measured as diffusivities, which we multiplied by our own heat capacities. For 19 oxide and nitride films the median was 0.8 too, but that range was 0.5 to 1.6, and it predicted the changes between one laboratory's films no better than assuming none. In–Zn and In–Ga–Zn oxides read 0.45 to 0.75, and no oxide of Hf or Zr could be checked. Other temperatures are nearly unchecked, and the cold values can be much lower still, as Si₃N₄'s was at 100 K.", "at_300_k_w_per_m_k": 0.755, "along_x_y_and_z_at_300_k_w_per_m_k": [0.733, 0.756, 0.775], "by_temperature_w_per_m_k": {"100 K": 0.411, "150 K": 0.547, "200 K": 0.643, "250 K": 0.709, "300 K": 0.755, "400 K": 0.81, "500 K": 0.84, "600 K": 0.857}}, "dielectric_response": {"method": "Perturbation theory in r²SCAN+rVV10 by our DFT code, on a shifted 2×2×2 mesh, with the ions' part from the harmonic modes at Γ. One soft mode can dominate that part in a cell.", "known_error": "These weren't themselves checked against measurements. In 356 oxide cells both constants were a median 2% above those of a method in VASP, whose static constant erred by about 25% against measured oxides. That one was 1.6 to 1.8 times too high for five of nine films with much La or Zr, and only 0.4 to 0.6 of the four highest measured constants, those of Nb₂O₅, SrTa₂O₆, LaLuO₃ and a bismuth borate.", "electronic_dielectric_constant": 4.68, "static_dielectric_constant": 30.5, "mean_born_charges_e": {"Bi": 4.06, "Hf": 4.8, "La": 4.32, "Nb": 5.61, "O": -2.6}}, "notes_on_the_results": {"remarks": ["1 of the 6 melts showed Bragg peaks at first, and ended amorphous only when cooled again, faster."]}, "run_times": ["r²SCAN+rVV10 relaxation, perturbation theory with a field and Allen–Feldman sums in our DFT code (100 atoms): 722 s on 16 vCPUs (AMD EPYC)."]}